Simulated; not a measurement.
{"formula": "Y5Ni2Au2", "space_group": "Cmce", "property": "orbital make-up of the electronic states", "method": {"name": "r²SCAN, with Löwdin's projections of the states", "program": "our DFT code", "known_error": "In our tests on 61 crystals, our DFT code and VASP agreed within 0.05 eV on a centre and 1 point on a share nine times in ten, but another choice of orbitals often changes a share by 10 to 60% of itself, and typically moves a centre by 0.1 eV, or by 0.3 for an early metal's d and 0.7 for a metal's p."}, "notes": ["Our DFT code projects the states on free atoms' orbitals, made orthogonal by Löwdin's method, and our own script averages over energy, so counts and shares are approximate.", "A shell's centre is the mean energy of the middle 80% of its filled states, over all its element's atoms, and its marks are the means around their 10% and 90% points. Its count includes its share of the bonds, so a formally empty shell has one too.", "Energies are from the Fermi level, and states are counted down to −12 eV, or −17 for Y 4d. A shell may have gaps between its marks, so its centre is a mean and needn't be a level. Weight in a distant band can pull a mark far out, and the centre too.", "Densities of states are of both spins, and are converged to about 5%, except beside narrow peaks and in dips. Those at the Fermi level are averaged over about 0.1 eV, so beside a steep edge they take in its tail.", "The rest of the states lies in shells that aren't named, such as most elements' outer s, or in no orbital, as between the atoms. Most metals' empty p shells aren't projected on, so their neighbours' counts and shares take in part of that weight.", "The d shell of Y is wide enough to take in part of the neighbours' states, so its weight in the filled states and at the Fermi level can be too high.", "These states are calculated without spin–orbit coupling, which would split Au 5d."], "structure": {"cell": {"a": 15.656, "b": 7.249, "c": 7.371}, "sites": [["Y", "4a", 0, 0, 0], ["Y", "16g", 0.1333, 0.1765, 0.3238], ["Ni", "8f", 0, 0.1107, 0.612], ["Au", "8d", 0.2099, 0, 0]], "relaxed_in": "r²SCAN", "starting_structure": "a calculated one from the Alexandria database"}, "values": {"filled_shells": {"Y 4d": {"electrons_per_atom": 2.1, "centre_eV": -1.97, "lower_mark_eV": -4.9, "upper_mark_eV": -0.2}, "Ni 3d": {"electrons_per_atom": 8.9, "centre_eV": -1.95, "lower_mark_eV": -2.6, "upper_mark_eV": -1.1}, "Au 5d": {"electrons_per_atom": 9.5, "centre_eV": -5.16, "lower_mark_eV": -5.5, "upper_mark_eV": -4.6}}, "states_at_the_fermi_level_per_eV_per_atom": 0.68, "mean_states_per_eV_per_atom_in_ranges_from_the_fermi_level": {"−1.5 to 0 eV": 0.82, "−0.3 to 0 eV": 0.84, "0 to 0.3 eV": 0.71, "0 to 1.5 eV": 1.01}, "shares_at_the_fermi_level_percent": {"Y 4d": 64, "Ni 3d": 9, "Au 5d": 2, "the rest": 25}, "states_at_the_fermi_level_per_eV_per_atom_of_its_element": {"Y 4d": 0.79, "Ni 3d": 0.28, "Au 5d": 0.051}}, "ground_state": {"method": "r²SCAN", "program": "our DFT code", "energy_above_hull_meV_per_atom": 58, "magnetic_order": "none"}, "notes_on_the_results": {"notes": ["Within 1.5 eV of the Fermi level the density of states, per eV and atom and averaged over about 0.1 eV, is highest (1.68) at the lower end of that range. Within 1.5 eV of the Fermi level it is lowest (0.44) at −0.75 eV."]}, "run_times": {"this_property": ["Our DFT code, r²SCAN single point with density of states (18 atoms, 180 k-points, 900-point k-mesh for the density of states): 2.0 min on 16 vCPUs (Intel Xeon)."]}}